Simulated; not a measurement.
{"formula": "KCrBrCl2", "space_group": "P4/mmm", "property": "optical response and colour of a metal", "method": {"name": "r²SCAN+U+rVV10 (U = 1 eV on Cr)", "program": "dft", "known_error": "In our tests on 21 metals, its reflectance near 633 nm missed the measured one by 4 percentage points in the median, but by 19 to 28 in copper, TiN and AuAl₂, and in an earlier test by 38 in VN."}, "notes": ["The spectrum is that of independent particles, without local fields or spin–orbit coupling. The free electrons' damping isn't calculated, but taken as 0.1 eV. The transitions between bands are smeared by 0.1 eV, and their lifetimes, which would smooth peaks and dips, are left out.", "A reflectance is a flat surface's at normal incidence, and the colour is that of its mirror reflection in daylight. They and ε are means over polarisations. The film is free-standing and has that mean ε, and the sunlight is AM1.5G. The sphere is far smaller than the wavelength, and a value for a range is a mean over photon energy. The dip is the lowest clear local minimum from 390 to 750 nm, and its place is only rough.", "These are the figures of the magnetic order that is given, and can change much with that order. The plasma energy and colour can be far off if the moments are false.", "The lowest plasmon is taken as the first energy at which ε₁ rises through zero with an ε₂ under 2, or under 5 if that zero is sharp. The strongest peak of energy loss can lie far higher.", "The remaining notes are on the crystal's structure and ground state.", "r²SCAN+U+rVV10 can choose the wrong magnetic order, or give one to a crystal that really has none."], "caution": "The crystal's structure or ground state is in some doubt; see the notes after the results.", "values": {"unscreened_plasma_energy_of_free_electrons_eV": 2.36, "polarisation_of_plasmon_and_onset": "none, as they are those of the mean ε", "lowest_plasmon_eV": 1.67, "interband_onset_eV": null, "width_of_clear_window_above_plasmon_eV": 3.95, "reflectance_percent": {"450 nm": 5, "550 nm": 2, "633 nm": 1, "650 nm": 1}, "permittivity_at_633_nm": {"ε1": 1.0, "ε2": 0.21}, "dip_in_reflectance": {"wavelength_nm": 620, "reflectance_percent": 1}, "interband_ε2": {"0.5 eV": 4.9, "0.75 eV": 4.3, "1 eV": 5.7, "1.25 eV": 1.7, "1.5 eV": 0.5, "2 eV": 0.12, "3 eV": 0.06, "5 eV": 0.32}, "colour_CIELAB": {"L*": 15, "a*": 0, "b*": -18, "C*": 18}, "sunlight_absorbed_by_an_opaque_piece_percent": 71, "daylight_through_a_10_nm_film_percent": 98, "width_of_hyperbolic_range_eV": 0.03, "absorption_of_a_small_sphere_in_water_um2_per_um3": {"400 to 700 nm": 1.2, "700 to 1350 nm": 27}, "mean_interband_ε2_from_800_to_2500_nm": 3.4}, "structure": {"cell": {"a": 4.894, "c": 5.289}, "sites": [["K", "1a", 0, 0, 0], ["Cr", "1d", 0.5, 0.5, 0.5], ["Br", "1c", 0.5, 0.5, 0], ["Cl", "2e", 0, 0.5, 0.5]], "relaxed_in": "r²SCAN+U+rVV10 (U = 1 eV on Cr)", "starting_structure": "a calculated one from the Alexandria database"}, "ground_state": {"method": "r²SCAN+U+rVV10", "program": "dft", "energy_above_hull_meV_per_atom": 38, "magnetic_order": "ferromagnetic"}, "notes_on_the_results": {"notes": ["The free electrons' plasma energy is 2.36 eV (2.3 across c and 2.4 along c). With the transitions between bands, the lowest plasmon lies at 1.67 eV, where the mean ε₁ rises through zero and ε₂, with the free electrons' part, is 0.40. By axis, the lowest plasmons are: 1.59 eV across c and 1.79 eV along c.", "Up to 8 eV, the mean ε₂ of the transitions between bands has local peaks of 5.6 at 1.0 eV, 0.58 at 4.2 eV and 3.4 at 6.4 eV. It is already over 1 at 0.3 eV, the lowest energy that is looked at, so no onset is given. But it falls under 1 higher up. Counting only energies below 5 eV, it stays there longest from 1.36 eV, and that stretch ends at 5.62 eV. It stays under 1 from the plasmon up to 5.62 eV, which is a clear window of 3.95 eV.", "Between 0.5 and 5 eV, a small sphere of it in water absorbs with its most prominent peak at 1.38 eV, where its cross-section for each volume is 51 μm² per μm³ and ε is −3.3 + 1.3i for the polarisation that absorbs most. The sphere's plasmon needs ε₁ near −3.5 and a small ε₂.", "From 1.59 eV to 1.78 eV, ε₁ is negative for one polarisation and positive for another. But to count as hyperbolic it has to be larger in size than ε₂ in both, and no such range is 0.05 eV wide. Within that stretch it comes nearest at 1.71 eV, where ε is 0.50 + 0.37i across c and −0.40 + 0.32i along c.", "The remaining notes are on the crystal's structure and ground state.", "The Cr ions lie on a symmetry axis and, by a rough count from the net moment, may have their d level partly filled, and no run started from a Jahn–Teller distortion that alternates from ion to ion. So r²SCAN+U+rVV10 could have missed a gap that needs such a distortion, or an order of the orbitals or charges.", "The crystal comes out as a metal with its U, which suits insulators: a U favours moments, and an order of charges or orbitals that would open a gap can be missed."]}, "run_times": {"this_property": ["r²SCAN+U+rVV10 single point with independent-particle optics (5 atoms, 686 k-points, 66 bands, k·p interpolation between the k-points, spin-polarised): 90 s on 4 vCPUs (Intel Xeon)."]}}